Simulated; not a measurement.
{"material": "amorphous SiO₂/largely crystalline HfO₂ with an oxide layer of 75% Sn and 25% Na", "family": "dipole layers between amorphous silica and largely crystalline hafnia", "design": {"dopant": "Na", "codopant": "Sn", "share": 75}, "added_cations_1e14_per_cm2": {"Na": 1.81, "Sn": 5.44}, "method": "Learned potentials made this structure. NEP89 quenched the two films, and PET-MAD relaxed them, and then, with every mass set to 25 u, melted the middle of the stack at 5000 K, held it at 3200 K for 4.5 ps, cooled it to 1400 K in 9 ps and then to 100 K, and relaxed it. r²SCAN at 500 eV (PAW, Γ point, dipole correction) then relaxed it for up to 12 steps, towards 0.12 eV/Å. Atoms tagged 0 stayed where the potentials put them, and those tagged 2 moved as one body. The undoped stacks' and crystalline oxides' values were calculated beforehand in the DFT code, with the same PAW files. A threshold shift is the vacuum step of a blank, which is the same stack with a layer of HfO₂, less this stack's.", "check_against_measurements": "This method missed its check: for six elements, differences between mean shifts were 0.32 V off, where 0.25 was allowed and predicting no change gives 0.44. That supports a large change's direction, and not its size. The other quantities are unchecked. No measured shift was compared for Na. No measured shift was compared for Sn.", "limits": "There is no silicon channel, gate metal or fixed charge, and the layer was put at the interface by hand. The potentials have no explicit long-range electrostatics. PET-MAD's energies favour large dipoles more than r²SCAN's do, so it probably exaggerates differences between layers. The slab's free faces can set its gap. The melt's height is fixed by an assumed volume for each oxide, which the added thickness mostly repeats.", "note": "This is one small glass. Its step scatters from glass to glass by 0.6 to 1.2 V, depending on the layer, so only the mean of many is a prediction. A state's shares are as the DFT code divides it among the atoms, and another division would give other shares.", "zero_of_the_shifts": "The blank only adds HfO₂ to HfO₂, which should shift nothing, yet its vacuum step lies 0.26 ± 0.05 V from that of the stack with no layer, for an unknown cause. So the zero of these shifts is unsure by about that much, and those from the blank were mostly more negative than the measured ones.", "threshold_shift_of_all_cells_V": {"mean": -0.454, "standard_error": 0.077, "cells": 123, "mean_from_the_stack_with_no_layer": -0.196}, "r2SCAN": {"vacuum_step_hafnia_less_silica_eV": -0.27, "slab_gap_eV": 2.502, "highest_filled_state_shares": {"O": 0.96, "Si": 0.0, "Hf": 0.03, "Sn": 0.01, "Na": 0.0}, "lowest_empty_state_shares": {"O": 0.56, "Si": 0.01, "Hf": 0.04, "Sn": 0.39, "Na": 0.01}, "threshold_shift_V": -1.158, "largest_force_left_eV_per_angstrom": 0.107, "dopants": {"Na": {"effective_coordination_number": 4.39, "oxygen_bond_angstrom": 2.357, "share_of_its_oxygens_on_Si": 0.78, "share_of_its_oxygens_on_Hf": 0.11}, "Sn": {"effective_coordination_number": 5.2, "oxygen_bond_angstrom": 2.059, "share_of_its_oxygens_on_Si": 0.41, "share_of_its_oxygens_on_Hf": 0.52}}, "Si_O_Si_bridges": 43, "oxygens_on_one_Si": 10, "O_O_bonds": 0}, "structure_from_the_learned_potentials": {"cell_angstrom": [10.5, 10.5, 29.0], "elements": "O Si Si Si O O O Si O O O Si Si O Si O Si Si Si O Si O O Si O O O Si Si O O O O O Si O O Si O O Si O O O O Si O O Si O O O O Si O Si O O O Si Si O O Si O O O O O O O O O O O O O O O Hf O O O Hf O O O Hf O O Hf O Hf O O O O Hf O O O Hf O O Hf O O Hf Hf Hf O O O Hf O Hf O O O O O Hf Hf Hf Hf O O O Hf Hf O O Hf O O O Hf Hf Hf O Hf O O O O O O Sn O O O O Sn Na O O O Sn Na O Sn Sn O O Sn", "tags": "001111000001101110010001101001100011101001111100110101001111100011011110122121111112121212212111211222211221211221212212121221111222122211212221111111111111111111111", "positions_angstrom": [[3.377, 3.662, 5.939], [4.443, 4.417, 6.923], [6.87, 6.276, 9.161], [5.987, 1.187, 11.157], [6.062, 8.099, 12.493], [0.928, 8.725, 12.123], [4.053, 10.207, 8.387], [3.452, 9.07, 7.384], [10.32, 10.194, 5.752], [0.429, 7.787, 7.036], [9.6, 4.135, 7.25], [4.466, 7.851, 12.36], [4.166, 9.815, 10.071], [0.727, 4.237, 5.295], [2.531, 2.764, 13.896], [5.462, 2.516, 10.337], [0.784, 7.37, 11.255], [1.226, 7.245, 8.384], [0.24, 4.218, 8.369], [2.586, 4.216, 13.169], [5.361, 7.169, 6.867], [0.87, 9.965, 8.207], [9.397, 2.346, 5.261], [7.512, 7.62, 11.953], [0.808, 1.301, 10.006], [4.699, 8.564, 6.48], [7.572, 1.125, 11.402], [9.644, 3.925, 5.663], [10.428, 0.563, 8.882], [4.316, 6.219, 12.457], [9.172, 10.404, 9.691], [4.219, 6.012, 6.8], [7.773, 5.666, 7.894], [6.551, 6.678, 5.875], [9.685, 4.79, 11.27], [3.625, 4.289, 10.856], [10.196, 3.995, 9.906], [0.819, 9.331, 6.707], [3.562, 8.55, 13.481], [2.749, 7.837, 8.222], [1.814, 3.294, 6.142], [7.493, 7.03, 10.421], [4.842, 10.412, 15.065], [0.145, 6.966, 18.114], [2.03, 10.253, 15.994], [3.092, 5.256, 12.053], [6.019, 4.172, 6.53], [0.948, 5.666, 8.48], [8.731, 10.483, 11.277], [5.661, 10.394, 10.252], [9.992, 1.498, 7.629], [8.043, 6.567, 13.106], [1.41, 1.772, 5.731], [4.879, 3.965, 9.907], [2.364, 9.515, 6.256], [7.235, 5.285, 6.385], [4.082, 8.361, 10.81], [8.088, 4.483, 11.608], [0.788, 7.933, 9.744], [8.397, 4.939, 13.223], [5.255, 1.147, 14.132], [4.112, 3.984, 8.447], [5.928, 7.349, 8.395], [10.37, 1.303, 6.047], [6.021, 5.056, 9.782], [3.492, 6.736, 18.154], [1.483, 3.366, 7.739], [8.341, 9.007, 11.822], [3.038, 0.232, 10.754], [7.862, 4.302, 14.571], [1.926, 6.248, 11.556], [8.346, 4.826, 5.268], [7.016, 1.324, 18.699], [3.498, 5.49, 21.921], [10.497, 0.239, 21.918], [8.953, 1.653, 20.02], [6.997, 8.018, 21.731], [6.859, 6.812, 18.057], [9.889, 0.525, 12.268], [3.589, 8.236, 19.555], [5.309, 9.426, 19.808], [1.785, 1.67, 20.102], [8.466, 1.683, 16.538], [10.498, 4.016, 23.307], [10.356, 9.504, 17.697], [8.746, 2.723, 23.678], [10.03, 4.566, 12.893], [1.748, 1.353, 22.201], [1.732, 7.588, 15.789], [5.247, 7.975, 23.686], [3.498, 4.015, 23.304], [3.292, 1.627, 17.968], [5.249, 1.352, 22.201], [8.774, 4.186, 19.871], [1.753, 6.906, 20.107], [7.444, 4.148, 17.734], [3.496, 2.764, 21.717], [8.817, 0.541, 18.144], [4.964, 1.583, 20.032], [1.752, 5.163, 23.737], [3.498, 0.237, 21.915], [8.748, 6.608, 22.218], [1.747, 2.722, 23.671], [5.271, 4.477, 16.288], [1.73, 5.605, 18.537], [8.748, 10.419, 23.735], [10.498, 5.492, 21.925], [6.967, 8.26, 19.597], [10.497, 9.272, 23.313], [1.756, 0.183, 17.882], [5.25, 6.885, 20.054], [5.248, 2.721, 23.673], [10.49, 2.768, 21.72], [8.863, 5.603, 18.299], [5.248, 5.162, 23.736], [10.464, 8.349, 19.62], [10.489, 8.019, 21.732], [8.745, 7.976, 23.693], [0.185, 1.515, 18.115], [6.996, 2.766, 21.718], [6.952, 9.498, 17.726], [8.747, 1.356, 22.203], [7.109, 3.068, 19.625], [5.25, 6.604, 22.214], [6.999, 4.015, 23.306], [8.718, 9.412, 19.684], [5.212, 7.708, 15.928], [3.731, 9.496, 17.827], [5.22, 0.437, 18.304], [3.498, 9.271, 23.31], [7.0, 5.491, 21.923], [1.749, 10.418, 23.732], [0.062, 2.95, 19.598], [5.247, 10.418, 23.732], [1.745, 7.976, 23.685], [8.75, 5.164, 23.739], [5.175, 5.563, 18.047], [3.388, 2.92, 19.652], [6.998, 9.27, 23.312], [1.758, 4.218, 19.986], [1.748, 6.605, 22.215], [6.999, 0.238, 21.918], [3.496, 8.016, 21.729], [8.756, 6.867, 19.97], [8.731, 9.105, 15.415], [4.138, 2.395, 14.323], [5.176, 0.947, 12.524], [3.809, 3.02, 16.393], [9.966, 6.4, 11.152], [3.227, 4.247, 17.929], [2.055, 3.012, 15.439], [1.881, 1.588, 13.049], [7.139, 8.09, 16.231], [8.853, 0.748, 14.428], [5.474, 1.971, 16.845], [1.754, 9.374, 19.503], [6.696, 1.79, 14.432], [3.485, 8.9, 15.479], [2.814, 1.934, 9.171], [5.319, 4.127, 19.462], [7.071, 3.048, 15.992], [10.36, 8.085, 16.18], [8.772, 6.749, 16.439], [0.058, 4.447, 18.068], [1.291, 0.222, 11.739]]}, "structure_after_r2SCAN": {"cell_angstrom": [10.5, 10.5, 29.0], "elements": "O Si Si Si O O O Si O O O Si Si O Si O Si Si Si O Si O O Si O O O Si Si O O O O O Si O O Si O O Si O O O O Si O O Si O O O O Si O Si O O O Si Si O O Si O O O O O O O O O O O O O O O Hf O O O Hf O O O Hf O O Hf O Hf O O O O Hf O O O Hf O O Hf O O Hf Hf Hf O O O Hf O Hf O O O O O Hf Hf Hf Hf O O O Hf Hf O O Hf O O O Hf Hf Hf O Hf O O O O O O Sn O O O O Sn Na O O O Sn Na O Sn Sn O O Sn", "tags": "001111000001101110010001101001100011101001111100110101001111100011011110122121111112121212212111211222211221211221212212121221111222122211212221111111111111111111111", "positions_angstrom": [[3.377, 3.662, 5.939], [4.443, 4.417, 6.923], [6.899, 6.309, 9.154], [6.033, 1.264, 11.091], [6.112, 8.162, 12.464], [0.953, 8.792, 12.096], [4.053, 10.207, 8.387], [3.452, 9.07, 7.384], [10.32, 10.194, 5.752], [0.429, 7.787, 7.036], [9.6, 4.135, 7.25], [4.51, 7.977, 12.365], [4.212, 9.871, 10.061], [0.727, 4.237, 5.295], [2.564, 2.864, 13.809], [5.458, 2.57, 10.288], [0.811, 7.446, 11.208], [1.226, 7.245, 8.384], [0.24, 4.218, 8.369], [2.562, 4.331, 13.11], [5.361, 7.169, 6.867], [0.87, 9.965, 8.207], [9.397, 2.346, 5.261], [7.556, 7.757, 11.878], [0.843, 1.306, 9.972], [4.699, 8.564, 6.48], [7.624, 1.269, 11.302], [9.644, 3.925, 5.663], [10.428, 0.563, 8.882], [4.289, 6.364, 12.538], [9.159, 10.432, 9.65], [4.219, 6.012, 6.8], [7.773, 5.666, 7.894], [6.551, 6.678, 5.875], [9.745, 4.858, 11.2], [3.695, 4.429, 10.861], [10.221, 3.975, 9.899], [0.819, 9.331, 6.707], [3.686, 8.808, 13.452], [2.749, 7.837, 8.222], [1.814, 3.294, 6.142], [7.536, 7.125, 10.368], [5.126, 10.667, 15.024], [0.26, 7.514, 17.878], [2.184, 10.604, 15.704], [3.119, 5.383, 12.041], [6.019, 4.172, 6.53], [0.948, 5.666, 8.48], [8.754, 10.603, 11.226], [5.709, 10.463, 10.197], [9.992, 1.498, 7.629], [8.212, 6.785, 13.009], [1.41, 1.772, 5.731], [4.898, 4.03, 9.893], [2.364, 9.515, 6.256], [7.235, 5.285, 6.385], [4.132, 8.421, 10.796], [8.15, 4.63, 11.574], [0.8, 8.011, 9.706], [8.535, 5.173, 13.129], [5.406, 1.401, 14.035], [4.112, 3.984, 8.447], [5.928, 7.349, 8.395], [10.37, 1.303, 6.047], [6.06, 5.095, 9.787], [3.691, 7.264, 17.874], [1.483, 3.366, 7.739], [8.334, 9.155, 11.77], [3.098, 0.297, 10.753], [8.006, 4.656, 14.499], [1.968, 6.348, 11.48], [8.346, 4.826, 5.268], [7.206, 1.849, 18.384], [3.701, 6.147, 21.628], [10.7, 0.896, 21.625], [9.125, 2.264, 19.725], [7.2, 8.674, 21.438], [7.105, 7.289, 17.824], [9.936, 0.63, 12.188], [3.786, 8.775, 19.285], [5.493, 10.036, 19.542], [1.977, 2.316, 19.823], [8.681, 2.094, 16.244], [10.701, 4.673, 23.014], [10.52, 10.037, 17.395], [8.949, 3.379, 23.385], [10.133, 4.698, 12.809], [1.95, 2.009, 21.908], [1.912, 7.911, 15.746], [5.449, 8.631, 23.394], [3.701, 4.671, 23.011], [3.504, 2.109, 17.737], [5.452, 2.008, 21.908], [8.908, 4.767, 19.59], [1.958, 7.531, 19.794], [7.6, 4.621, 17.43], [3.699, 3.42, 21.425], [9.033, 1.074, 17.921], [5.224, 2.25, 19.741], [1.954, 5.819, 23.445], [3.7, 0.893, 21.622], [8.95, 7.265, 21.925], [1.95, 3.379, 23.379], [5.36, 4.939, 15.914], [1.898, 6.194, 18.209], [8.951, 11.076, 23.442], [10.701, 6.149, 21.632], [7.158, 8.812, 19.329], [10.699, 9.928, 23.021], [1.914, 0.735, 17.546], [5.449, 7.528, 19.776], [5.45, 3.378, 23.38], [10.693, 3.424, 21.427], [9.019, 6.126, 18.06], [5.451, 5.818, 23.444], [10.659, 8.934, 19.348], [10.691, 8.675, 21.439], [8.948, 8.632, 23.4], [0.38, 2.054, 17.862], [7.199, 3.422, 21.426], [7.152, 9.966, 17.448], [8.95, 2.012, 21.911], [7.223, 3.619, 19.315], [5.452, 7.26, 21.922], [7.202, 4.671, 23.013], [8.915, 10.0, 19.423], [5.445, 7.96, 15.853], [3.957, 9.951, 17.503], [5.42, 0.957, 18.052], [3.7, 9.927, 23.017], [7.202, 6.147, 21.63], [1.952, 11.074, 23.439], [0.252, 3.545, 19.311], [5.449, 11.074, 23.44], [1.948, 8.632, 23.392], [8.952, 5.82, 23.446], [5.362, 6.145, 17.556], [3.582, 3.538, 19.359], [7.2, 9.926, 23.02], [1.96, 4.852, 19.683], [1.95, 7.261, 21.922], [7.201, 0.894, 21.625], [3.698, 8.672, 21.437], [8.944, 7.471, 19.711], [8.928, 9.543, 15.124], [4.199, 2.573, 14.148], [5.266, 1.009, 12.47], [3.95, 3.494, 16.137], [10.019, 6.454, 11.02], [3.328, 4.768, 17.57], [2.142, 3.144, 15.355], [1.893, 1.7, 12.967], [7.365, 8.539, 15.989], [9.006, 1.182, 14.211], [5.62, 2.454, 16.568], [1.95, 9.982, 19.165], [6.806, 2.163, 14.2], [3.676, 9.222, 15.441], [2.848, 1.938, 9.117], [5.473, 4.745, 19.056], [7.246, 3.395, 15.795], [10.546, 8.549, 15.951], [8.973, 7.196, 16.136], [0.23, 4.995, 17.784], [1.34, 0.281, 11.708]]}, "run_times": ["melt and quench of 2 cells with the learned potential PET-MAD, 64 runs (165 atoms): 2,116 to 9,102 s each on 4 vCPUs (AMD EPYC, Intel Xeon).", "r²SCAN relaxation, 128 runs (165 atoms): 138 to 1,027 s each on 16 vCPUs (AMD EPYC, Intel Xeon).", "HSE06 single point, 4 runs (165 atoms): 750 to 912 s each on 16 vCPUs (Intel Xeon)."]}